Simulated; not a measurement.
{"formula": "Nd4FeOS6", "space_group": "P6_3mc", "property": "infrared spectrum", "method": {"name": "r²SCAN, from the harmonic vibrations at Γ and the Born charges, with those charges from Berry phases, and with the electronic permittivity in HSE06", "program": "our DFT code", "known_error": "In our tests of r²SCAN on 200 measured infrared and Raman lines of 41 crystals, half of the frequencies were within 1.6% and nine in ten within 7%, soft ones worst, but no intensity was compared with a measurement; none of those tests used our PAW files with 4f in the core or was on a magnet."}, "notes": ["In our tests HSE06's electronic permittivity was 5% below the measured one in MnO, and 7 to 25% below PBEsol+U's in four oxides.", "By symmetry, the optical modes are 12E2, seen in Raman spectra alone; 8A1 + 11E1, seen in both Raman and infrared spectra; and 3A2 + 9B1 + 3B2, seen in neither.", "Only a few kinds of bond are examined in naming a mode's motion, so it may also stretch others.", "The magnetic order has less symmetry than the atoms, and the modes are averaged over its domains, so any splitting that it causes is left out.", "The lines are at their harmonic, transverse frequencies. Stability away from Γ wasn't calculated. Intensities are areas, averaged over directions and for a mole of the formula as it's written. A relative one has the largest as 100, and is null where symmetry forbids the line. Brackets give the direction of the field that is absorbed. Only the main shares of the kinetic energy are given.", "The remaining notes are on the crystal's structure and ground state.", "Nd is calculated as trivalent, with its 4f electrons held in the core, so their moment and levels are left out. Its PAW file is pslibrary's, regenerated with an added f projector that was set by agreement with VASP.", "r²SCAN can choose the wrong magnetic order, or give one to a crystal that really has none."], "caution": "The crystal's structure or ground state is in some doubt; see the notes after the results.", "structure": {"cell": {"a": 9.341, "c": 6.719}, "sites": [["Nd", "2b", "1/3", "2/3", 0], ["Nd", "6c", 0.1976, 0.8024, 0.4689], ["Fe", "2a", 0, 0, 0.292], ["O", "2b", "1/3", "2/3", 0.3448], ["S", "6c", 0.1215, 0.8785, 0.0727], ["S", "6c", 0.4691, 0.5309, 0.7478]], "relaxed_in": "r²SCAN", "starting_structure": "a calculated one from the Materials Project"}, "values": {"infrared_active_lines": 19, "strongest_line_cm-1": 177, "its_intensity_km_per_mol": 1569, "total_intensity_km_per_mol": 7465, "highest_polar_longitudinal_frequency_cm-1": 451, "lines": [{"frequency_cm-1": 20, "symmetry": "E2", "relative_intensity": null, "raman_active": true, "kinetic_energy": "Nd 85%, S 15%"}, {"frequency_cm-1": 63, "symmetry": "A2", "relative_intensity": null, "raman_active": false, "kinetic_energy": "Nd 92%"}, {"frequency_cm-1": 66, "symmetry": "E1 (⊥ c)", "relative_intensity": 7, "raman_active": true, "kinetic_energy": "Nd 82%, S 16%"}, {"frequency_cm-1": 75, "symmetry": "B1", "relative_intensity": null, "raman_active": false, "kinetic_energy": "Nd 92%"}, {"frequency_cm-1": 76, "symmetry": "B2", "relative_intensity": null, "raman_active": false, "kinetic_energy": "Nd 94%"}, {"frequency_cm-1": 76, "symmetry": "E2", "relative_intensity": null, "raman_active": true, "kinetic_energy": "Nd 59%, Fe 32%"}, {"frequency_cm-1": 83, "symmetry": "E2", "relative_intensity": null, "raman_active": true, "kinetic_energy": "Nd 75%, S 17%"}, {"frequency_cm-1": 89, "symmetry": "A1 (∥ c)", "relative_intensity": 0, "raman_active": true, "kinetic_energy": "Fe 79%"}, {"frequency_cm-1": 93, "symmetry": "E1 (⊥ c)", "relative_intensity": 0, "raman_active": true, "kinetic_energy": "Nd 86%"}, {"frequency_cm-1": 100, "symmetry": "E1 (⊥ c)", "relative_intensity": 0, "raman_active": true, "kinetic_energy": "Nd 48%, Fe 40%"}, {"frequency_cm-1": 104, "symmetry": "E2", "relative_intensity": null, "raman_active": true, "kinetic_energy": "Nd 60%, Fe 26%"}, {"frequency_cm-1": 128, "symmetry": "E2", "relative_intensity": null, "raman_active": true, "kinetic_energy": "Nd 69%, Fe 17%"}, {"frequency_cm-1": 141, "symmetry": "E1 (⊥ c)", "relative_intensity": 4, "raman_active": true, "kinetic_energy": "Nd 70%"}, {"frequency_cm-1": 144, "symmetry": "B1", "relative_intensity": null, "raman_active": false, "kinetic_energy": "Fe 62%, Nd 28%", "motion": "stretches Fe–S"}, {"frequency_cm-1": 147, "symmetry": "A1 (∥ c)", "relative_intensity": 2, "raman_active": true, "kinetic_energy": "Nd 93%"}, {"frequency_cm-1": 161, "symmetry": "B1", "relative_intensity": null, "raman_active": false, "kinetic_energy": "Nd 86%"}, {"frequency_cm-1": 164, "symmetry": "E1 (⊥ c)", "relative_intensity": 75, "raman_active": true, "kinetic_energy": "S 76%, Nd 21%", "motion": "stretches Fe–S"}, {"frequency_cm-1": 176, "symmetry": "B2", "relative_intensity": null, "raman_active": false, "kinetic_energy": "S 100%"}, {"frequency_cm-1": 177, "symmetry": "A1 (∥ c)", "relative_intensity": 100, "raman_active": true, "kinetic_energy": "S 77%", "motion": "stretches Fe–S"}, {"frequency_cm-1": 187, "symmetry": "A2", "relative_intensity": null, "raman_active": false, "kinetic_energy": "S 99%"}, {"frequency_cm-1": 187, "symmetry": "B1", "relative_intensity": null, "raman_active": false, "kinetic_energy": "Nd 69%, S 16%, Fe 15%"}, {"frequency_cm-1": 188, "symmetry": "E1 (⊥ c)", "relative_intensity": 54, "raman_active": true, "kinetic_energy": "S 73%, Fe 24%", "motion": "stretches Fe–S"}, {"frequency_cm-1": 190, "symmetry": "E2", "relative_intensity": null, "raman_active": true, "kinetic_energy": "S 92%"}, {"frequency_cm-1": 193, "symmetry": "E2", "relative_intensity": null, "raman_active": true, "kinetic_energy": "S 83%"}, {"frequency_cm-1": 197, "symmetry": "A1 (∥ c)", "relative_intensity": 0, "raman_active": true, "kinetic_energy": "Nd 90%"}, {"frequency_cm-1": 201, "symmetry": "E2", "relative_intensity": null, "raman_active": true, "kinetic_energy": "S 85%"}, {"frequency_cm-1": 206, "symmetry": "A1 (∥ c)", "relative_intensity": 25, "raman_active": true, "kinetic_energy": "S 85%"}, {"frequency_cm-1": 212, "symmetry": "E1 (⊥ c)", "relative_intensity": 70, "raman_active": true, "kinetic_energy": "S 84%"}, {"frequency_cm-1": 234, "symmetry": "B1", "relative_intensity": null, "raman_active": false, "kinetic_energy": "S 93%", "motion": "stretches Fe–S"}, {"frequency_cm-1": 234, "symmetry": "E2", "relative_intensity": null, "raman_active": true, "kinetic_energy": "S 94%"}, {"frequency_cm-1": 242, "symmetry": "E2", "relative_intensity": null, "raman_active": true, "kinetic_energy": "S 79%, Nd 17%"}, {"frequency_cm-1": 245, "symmetry": "E1 (⊥ c)", "relative_intensity": 0, "raman_active": true, "kinetic_energy": "S 91%"}, {"frequency_cm-1": 249, "symmetry": "B1", "relative_intensity": null, "raman_active": false, "kinetic_energy": "S 88%", "motion": "stretches Fe–S"}, {"frequency_cm-1": 256, "symmetry": "A1 (∥ c)", "relative_intensity": 2, "raman_active": true, "kinetic_energy": "S 96%"}, {"frequency_cm-1": 262, "symmetry": "A2", "relative_intensity": null, "raman_active": false, "kinetic_energy": "S 93%"}, {"frequency_cm-1": 263, "symmetry": "E1 (⊥ c)", "relative_intensity": 16, "raman_active": true, "kinetic_energy": "S 97%"}, {"frequency_cm-1": 273, "symmetry": "B2", "relative_intensity": null, "raman_active": false, "kinetic_energy": "S 95%"}, {"frequency_cm-1": 279, "symmetry": "A1 (∥ c)", "relative_intensity": 1, "raman_active": true, "kinetic_energy": "S 94%", "motion": "stretches Fe–S"}, {"frequency_cm-1": 283, "symmetry": "B1", "relative_intensity": null, "raman_active": false, "kinetic_energy": "S 96%"}, {"frequency_cm-1": 284, "symmetry": "E2", "relative_intensity": null, "raman_active": true, "kinetic_energy": "S 92%"}, {"frequency_cm-1": 296, "symmetry": "E1 (⊥ c)", "relative_intensity": 14, "raman_active": true, "kinetic_energy": "S 94%"}, {"frequency_cm-1": 301, "symmetry": "B1", "relative_intensity": null, "raman_active": false, "kinetic_energy": "S 84%"}, {"frequency_cm-1": 411, "symmetry": "E1 (⊥ c)", "relative_intensity": 64, "raman_active": true, "kinetic_energy": "O 90%", "motion": "stretches Nd–O"}, {"frequency_cm-1": 414, "symmetry": "E2", "relative_intensity": null, "raman_active": true, "kinetic_energy": "O 91%", "motion": "stretches Nd–O"}, {"frequency_cm-1": 416, "symmetry": "B1", "relative_intensity": null, "raman_active": false, "kinetic_energy": "O 92%", "motion": "stretches Nd–O"}, {"frequency_cm-1": 417, "symmetry": "A1 (∥ c)", "relative_intensity": 41, "raman_active": true, "kinetic_energy": "O 96%", "motion": "stretches Nd–O"}]}, "ground_state": {"method": "r²SCAN", "program": "our DFT code", "energy_above_hull_meV_per_atom": 37, "magnetic_order_without_4f_moments": "ferromagnetic", "kind_of_order_is_decided_in_this_method": false}, "notes_on_the_results": {"notes": ["The Born charges, as means over directions and each element's atoms, are 4.26 for Nd, 1.91 for Fe, −3.35 for O and −2.60 for S. A line's dipole needn't follow from the mean Born charges, since their principal values run from 1.43 to 2.88 for Fe.", "The remaining notes are on the crystal's structure and ground state.", "The magnetic order is undecided, since an order that lay near or below parallel spins in rougher runs has no final run on this structure.", "A distortion to a lower symmetry strains the crystal by up to 0.8% and shifts atoms by up to 0.09 Å, which is averaged out in the structure that is given.", "Without a U, the gap in r²SCAN of a compound with moments on an open d shell can be several times too narrow."]}, "run_times": {"this_property": ["Our DFT code, r²SCAN finite-difference Γ-point phonons with their ground state (24 atoms, 48 k-points, spin-polarised): 69 min on 16 vCPUs (AMD EPYC).", "Our DFT code, r²SCAN single point with Berry-phase polarisation, 85 runs (24 atoms, 96 k-points, spin-polarised): 37 s to 2.7 min each on 16 vCPUs, summing to 2.0 h.", "Our DFT code, HSE06 single point (24 atoms, 24 k-points, spin-polarised): 36 min on 16 vCPUs (AMD EPYC).", "Our DFT code, HSE06 DFPT permittivity and Born charges with their ground state (24 atoms, 24 k-points, spin-polarised): 5.0 h on 32 vCPUs (AMD EPYC).", "Together these used 219 vCPU-hours."]}}